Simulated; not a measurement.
{"formula": "IrCuZn2", "space_group": "Cmmm", "property": "plasma frequency and Fermi velocity", "method": {"name": "r²SCAN", "program": "The DFT code and BoltzTraP2 26.3.1", "known_error": "In our tests on 28 metals, its plasma frequencies missed the measured ones by 13% in the median and were mostly too high, most of all in the magnets Fe and FeSn, at 1.7 and 2.6 times the measured."}, "notes": ["BoltzTraP2 interpolated the bands from 588 irreducible k-points. The sums over the Fermi surface are at 300 K, without spin–orbit coupling. The plasma frequency is Drude's, unscreened. All electrons are taken to have one mean free path λ, which isn't calculated. Correlations that make electrons heavier are left out."], "values": {"plasma_frequency_eV": 6.57, "rms_fermi_velocity_1e5_m_per_s": 9.52, "resistivity_times_mean_free_path_1e-16_ohm_m2": 11.0, "lowest_plasma_frequency_eV": 4.89, "highest_plasma_frequency_eV": 7.87, "resistivity_times_mean_free_path_along_best_axis_1e-16_ohm_m2": 7.76, "resistivity_times_mean_free_path_along_worst_axis_1e-16_ohm_m2": 18.6}, "structure": {"cell": {"a": 5.507, "b": 6.456, "c": 2.954}, "sites": [["Ir", "2a", 0, 0, 0], ["Cu", "2b", 0.5, 0, 0], ["Zn", "4f", 0.25, 0.25, 0.5]], "relaxed_in": "r²SCAN", "starting_structure": "a calculated one from the Alexandria database"}, "ground_state": {"method": "r²SCAN", "program": "dft", "energy_above_hull_meV_per_atom": 0, "magnetic_order": "none"}, "notes_on_the_results": {"notes": ["The plasma frequency is 7.87 eV along b, 6.59 along a and 4.89 along c, with a root mean square of 6.57. On their own k-mesh, these sums have 0.24 states per eV and atom at the Fermi level.", "The resistivity times λ is 7.76 × 10⁻¹⁶ Ω m² along b, 11.2 along a and 18.6 along c, with a harmonic mean of 11.0."]}, "run_times": {"this_property": ["r²SCAN single point with band energies, 3 runs (4 atoms, 900 k-points): from 11 s (bands at 250 k-points) to 15 s (bands at 320 k-points) on 4 vCPUs (AMD EPYC), summing to 39 s.", "BoltzTraP2, band interpolation and Boltzmann transport, 2 runs (4 atoms, 3 bands): 6 s (588 irreducible k-points) and 8 s (250 irreducible k-points) on 4 vCPUs (AMD EPYC).", "Together these used 3.5 vCPU-minutes."]}}